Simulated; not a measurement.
{"material": "amorphous Hf₄₀Ta₃₅La₂₅ oxide", "nominal_atomic_percent": {"Hf": 13.11, "La": 8.2, "O": 67.21, "Ta": 11.48}, "how_its_cells_were_made": "The learned potential PET-MAD-S 1.6 cooled 6 melts of about 101 atoms (starting temperature 4400 to 4500 K) at 96 to 99 K/ps, with its pressure corrected to DFT's, to 45% of their starting temperature, and then to 300 K in a few ps. VASP, in r²SCAN+rVV10 without spin, then relaxed each glass's atoms and volume at 0 K. Springs kept the hot anions from pairing. So fast a quench leaves more disorder than a real glass has, and the composition may really crystallise or unmix.", "cells": 6, "density": {"method": "The volume that VASP's r²SCAN+rVV10 gave after the learned potential's quench.", "known_error": "It was 4% from the measured density (root mean square) in 45 oxide glasses and dense films.", "g_per_cm3": 8.17}, "thermal_conductivity": {"method": "Calculated by the harmonic theory of Allen and Feldman, in r²SCAN+rVV10 without spin, by our plane-wave PAW DFT code. That relaxed each cell's atoms again at its volume, to 0.003 eV/Å, and found its force constants by perturbation theory, at 500 eV and Γ. They were interpolated to 4×4×4 wavevectors, with the long-ranged forces of the Born charges. A mode's diffusivity sums its couplings to the others by the heat flux, and we gave that sum's delta function a Gaussian's standard deviation of 0.99 to 1.1 meV, which is four spacings of the lower half of the modes. The modes have Bose–Einstein statistics, and the structure is frozen at every temperature. Anharmonicity, the long free paths of sound waves, any electrons' heat and a film's interfaces are left out.", "known_error": "It usually reads low, and it failed its check on films. For about 55 bulk oxide glasses at room temperature, it gave a median 0.8 of the measured value, and 0.65 to 1.1 for eight in ten. About a quarter of those were measured as diffusivities, which we multiplied by our own heat capacities. For 19 oxide and nitride films the median was 0.8 too, but that range was 0.5 to 1.6, and it predicted the changes between one laboratory's films no better than assuming none. In–Zn and In–Ga–Zn oxides read 0.45 to 0.75, and no oxide of Hf or Zr could be checked. Other temperatures are nearly unchecked, and the cold values can be much lower still, as Si₃N₄'s was at 100 K.", "numerical_tests": "In tests on three to fourteen oxide cells each, other k-points, a higher cutoff or HSE06 moved the value at 300 K by under 2%. Twice the atoms moved Al₂O₃'s by 2%, and SiO₂'s by −1 ± 8%. VASP's force constants, with our own sum, agreed within 3% in two cells.", "cautions": ["Some of these results are doubtful; see the notes after them."], "at_300_k_w_per_m_k": 0.749, "its_standard_error_over_the_cells": 0.01, "by_cell_at_300_k_w_per_m_k": {"1": 0.749, "2": 0.743, "3": 0.716, "4": 0.814, "5": 0.748, "6": 0.724}, "thermal_diffusivity_at_300_k_mm2_per_s": 0.318, "by_temperature_w_per_m_k": {"100 K": 0.387, "150 K": 0.521, "200 K": 0.622, "250 K": 0.696, "300 K": 0.749, "400 K": 0.816, "500 K": 0.854, "600 K": 0.876}, "notes_on_the_results": {"cautions": ["In cells 5 and 6, some interpolated modes away from Γ are imaginary, and are left out."]}}, "minimum_thermal_conductivity": {"method": "Cahill and Pohl's formula, for comparison, with the speeds of sound from Voigt's averages of VASP's r²SCAN+rVV10 elastic constants. For those a learned potential proposed how the ions follow a strain.", "known_error": "For about 75 oxides and nitrides, the value at 300 K was a median 1.0 times the measured one, and 0.7 to 1.6 for eight in ten. Such cells' Young's moduli average about a fifth under the measured ones, so the speeds are probably a tenth low.", "longitudinal_and_transverse_speeds_km_per_s": [4.36, 2.24], "at_300_k_w_per_m_k": 0.8, "at_high_temperature_w_per_m_k": 0.87}, "thermodynamics": {"method": "Our harmonic sums over the same r²SCAN+rVV10 modes of our DFT code, at constant volume.", "known_error": "They weren't checked against measurements. They leave out anharmonicity, expansion, the glass transition and the configurational entropy.", "heat_capacity_j_per_g_k": {"100 K": 0.129, "150 K": 0.187, "200 K": 0.231, "250 K": 0.264, "300 K": 0.288, "400 K": 0.319, "500 K": 0.337, "600 K": 0.348}, "vibrational_entropy_at_300_k_j_per_k_and_mole_of_atoms": 21.5, "zero_point_energy_mev_per_atom": 65.8}, "vibrations": {"method": "Our sums over the same harmonic r²SCAN+rVV10 modes and Allen–Feldman diffusivities of our DFT code, with the cells pooled. A participation ratio is 1 where all atoms share a mode's energy equally.", "known_error": "They weren't checked against measurements. In four cells of various glasses, VASP's wavenumbers agreed within about 5 cm⁻¹ (root mean square). So small a cell describes the lowest band poorly, and overstates a localised mode's participation ratio.", "columns": ["per cent of the modes", "their mean diffusivity in mm²/s", "per cent of the conductivity at 300 K", "their mean participation ratio at Γ", "per cent of the infrared intensity at Γ, by the Born charges of every cell"], "by_wavenumber_per_cm": {"0 to 50": [2.7, 0.722, 7.9, 0.2, 0.2], "50 to 100": [9.6, 0.43, 16.8, 0.24, 1.1], "100 to 150": [10.3, 0.36, 14.8, 0.28, 2.3], "150 to 200": [9.4, 0.284, 10.4, 0.34, 4.4], "200 to 250": [8.3, 0.229, 7.0, 0.37, 5.4], "250 to 300": [7.2, 0.268, 6.8, 0.35, 11.3], "300 to 350": [6.8, 0.292, 6.6, 0.33, 13.0], "350 to 400": [6.7, 0.298, 6.3, 0.33, 13.1], "400 to 450": [6.7, 0.283, 5.5, 0.31, 9.9], "450 to 500": [5.8, 0.275, 4.3, 0.28, 7.1], "500 to 550": [5.1, 0.28, 3.6, 0.26, 7.7], "550 to 600": [5.1, 0.283, 3.3, 0.24, 6.7], "600 to 650": [4.4, 0.285, 2.6, 0.25, 6.0], "650 to 700": [3.2, 0.293, 1.7, 0.24, 4.6], "700 to 750": [2.5, 0.307, 1.2, 0.22, 2.4], "750 to 800": [2.6, 0.208, 0.8, 0.17, 2.1], "800 to 850": [1.9, 0.135, 0.3, 0.11, 1.4], "850 to 900": [1.3, 0.043, 0.1, 0.06, 0.8], "900 to 950": [0.5, 0.053, 0.0, 0.05, 0.5]}}, "dielectric_response": {"method": "Perturbation theory in r²SCAN+rVV10 by our DFT code, on a shifted 2×2×2 mesh, with the ions' part from the harmonic modes at Γ. One soft mode can dominate that part in a cell, so these are medians over every cell.", "known_error": "These weren't themselves checked against measurements. In 356 oxide cells both constants were a median 2% above those of a method in VASP, whose static constant erred by about 25% against measured oxides. That one was 1.6 to 1.8 times too high for five of nine films with much La or Zr, and only 0.4 to 0.6 of the four highest measured constants, those of Nb₂O₅, SrTa₂O₆, LaLuO₃ and a bismuth borate.", "electronic_dielectric_constant": 4.35, "static_dielectric_constant": 22.1, "mean_born_charges_e": {"Hf": 5.01, "La": 4.34, "O": -2.49, "Ta": 5.73}}, "run_times": ["r²SCAN+rVV10 relaxation, perturbation theory with a field and Allen–Feldman sums in our DFT code, 6 runs (100 to 104 atoms): 703 to 878 s each on 16 vCPUs (AMD EPYC)."]}